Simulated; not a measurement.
{"formula": "MnGa", "space_group": "I4/mmm", "property": "magnetic ordering temperature, exchange couplings and magnons", "method": {"name": "r²SCAN linear response, with a classical Monte Carlo", "program": "The DFT code and UppASD 6.0.2"}, "notes": ["These values belong to the calculated collinear order, which may well not be the real one, and another order would have others.", "The spins are turned slightly, with all the electrons free to relax, and the energy is mapped on E = −Σ J e·e over pairs of unit vectors, so a positive J favours parallel spins.", "The model leaves out anisotropy, which can hold a collinear order against a small gain.", "The Curie–Weiss temperature is much rougher than an ordering temperature, and can have the wrong sign where couplings compete.", "A coupling's neighbours are the number of such pairs that an atom of its first site has, on average.", "The remaining notes are on the crystal's structure and ground state.", "r²SCAN can give a metal moments that are too large, or that the real one lacks, and can choose the wrong order.", "r²SCAN's large moments on Mn made several metals' volumes over 5% too large in our tests."], "caution": "Some of these results are doubtful; see the notes after them.", "values": {"neel_temperature_K": null, "mean_field_temperature_K": null, "curie_weiss_temperature_K": -2620, "model_keeps_the_order": false, "magnon_bandwidth_meV": null, "mean_spins_with_what_they_induce_μB": {"Mn": 3.65}, "chief_couplings": [{"pair": "Mn–Mn", "distance_Å": 2.67, "neighbours": 4, "spins": "opposed", "J_meV": -15.6}, {"pair": "Mn–Mn", "distance_Å": 2.84, "neighbours": 4, "spins": "parallel", "J_meV": -143.6}, {"pair": "Mn–Mn", "distance_Å": 4.02, "neighbours": 4, "spins": "parallel", "J_meV": -40.5}, {"pair": "Mn–Mn", "distance_Å": 4.83, "neighbours": 8, "spins": "opposed", "J_meV": -16.4}, {"pair": "Mn–Mn", "distance_Å": 5.68, "neighbours": 4, "spins": "parallel", "J_meV": 40.4}, {"pair": "Mn–Mn", "distance_Å": 6.35, "neighbours": 8, "spins": "parallel", "J_meV": 6.4}, {"pair": "Mn–Mn", "distance_Å": 8.09, "neighbours": 8, "spins": "parallel", "J_meV": 1.1}, {"pair": "Mn–Mn", "distance_Å": 11.36, "neighbours": 4, "spins": "parallel", "J_meV": -15.5}]}, "measured": ["Measured on Mn0.50Ga0.50 (alloy): Curie-Weiss temperature -377 K (673 to 958 K)."], "structure": {"cell": {"a": 2.841, "c": 15.675}, "sites": [["Mn", "4e", 0, 0, 0.1938], ["Ga", "4e", 0, 0, 0.4206]], "relaxed_in": "r²SCAN", "starting_structure": "a calculated one from the Alexandria database"}, "ground_state": {"method": "r²SCAN", "program": "dft", "energy_above_hull_meV_per_atom": 119, "magnetic_order": "antiferromagnetic"}, "notes_on_the_results": {"notes": ["In this calculation it is a metal.", "All of one atom's couplings add up to: Mn −359 meV. In such a sum each counts as positive where it favours this order. The model fades them out between 12 and 24 Å, and each sum is of the faded ones, though the chief couplings are given whole. In the model, parallel spins lie 159 meV per spin above this order, with the structure held.", "Cooled in UppASD, the model ends in a spiral or canted state, 430 meV per spin below this order. In that state the Mn–Mn pairs at 2.84 Å that are parallel in this order have a mean cosine of −1.00, and the Mn–Mn pairs at 4.83 Å that are opposed in this order have a mean cosine of 0.00.", "In a classical Monte Carlo (UppASD) the cooled state orders at 973 K, against 1950 K in mean field. Since that state isn't the collinear order that was calculated, neither of its temperatures is given as a value. Couplings from small turns may not hold so far from the calculated order, so they suggest only that turning some spins would lower it. The order's stiffness depends on distant couplings, which fade out of the model between 12 and 24 Å, so the Monte Carlo's figure is rough.", "The response is on a k-mesh of 1,600 points, with a smearing of 0.1 eV.", "A metal's distant couplings converge slowly. In our test on 142 metals of up to 16 atoms, by the force theorem, a k-mesh 1.5 times as fine, with the couplings faded out by 36 Å, changed the mean-field temperature by a median 1%. It changed those stiffnesses and magnon speeds that we would give as values by a median 3%, and one in ten by over 14%, and it reversed the order's stability against small turns in 9 of the metals.", "The remaining notes are on the crystal's structure and ground state.", "The crystal lies 119 meV per atom above another structure of this formula, one from the Materials Project in space group P4/mmm."]}, "run_times": {"this_property": ["r²SCAN single point (4 atoms, 256 k-points, spin-polarised, light settings): 8 s on 4 vCPUs (AMD EPYC).", "r²SCAN single point with exchange couplings (4 atoms, 1,600 k-points, spin-polarised): 13 min on 4 vCPUs (Intel Xeon).", "UppASD, classical Heisenberg Monte Carlo temperature scan with the model's ground state (2 spins and 1,829 couplings per cell, supercells of some thousands of spins): 6.1 min on 4 vCPUs (AMD EPYC).", "Together these used 77 vCPU-minutes."]}}